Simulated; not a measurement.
{"formula": "Cu2HgSiTe2S2", "space_group": "C2", "property": "point defect", "of": {"defect": "Mg on Cu's site"}, "method": {"name": "r²SCAN supercell at one k-point, searched from several starting structures in PBEsol, corrected for its size, and set against HSE06's band edges", "program": "VASP 6.6.1, with our DFT code for the band edges and the permittivity, and pydefect 0.10.1 for the correction"}, "notes": ["Only the nearest neighbours are listed, so longer bonds may be left out.", "The remaining notes are on the crystal's structure and ground state.", "r²SCAN puts Cu's and Ag's filled d levels too high, so such a compound's gap is typically 0.6 to 1.1 eV too narrow, and can close."], "caution": "Some of these results are doubtful; see the notes after them.", "values": {"host_band_gap_eV": 1.01, "stable_charges": [1, 0], "transition_levels": [{"charges": "+1/0", "above_valence_band_eV": 1.0, "below_conduction_band_eV": 0.01, "kind": "shallow donor"}], "formation_energy_with_fermi_level_at_valence_band_top_eV": {"+1": 0.32, "0": 1.32, "-1": 2.98}, "formation_energy_with_fermi_level_in_mid_gap_eV": 0.83, "growth_for_these_energies": {"favours_the_defect": "most", "chemical_potentials_from_elements_at_0_K_eV": {"Mg": -2.51, "Cu": -0.03}, "in_equilibrium_with": ["the phases into which the crystal would decompose, in its place", "solid Cu₄Si from our own calculations", "solid SiS₂ from the Materials Project", "solid Cu₅Si₂S₇ (structure by analogy)", "solid Mg₂SiS₄ from the Materials Project"]}}, "structure": {"cell": {"a": 12.314, "b": 5.816, "c": 5.8, "beta": 116.01}, "sites": [["Cu", "4c", 0.2499, 0, 0.3033], ["Hg", "2a", 0, 0.5007, 0], ["Si", "2b", 0, 0.0482, 0.5], ["Te", "4c", 0.1412, 0.7927, 0.861], ["S", "4c", 0.1261, 0.2376, 0.4032]], "relaxed_in": "r²SCAN", "starting_structure": "a calculated one from the Open Quantum Materials Database"}, "ground_state": {"method": "r²SCAN", "program": "our DFT code", "energy_above_hull_meV_per_atom": 76, "magnetic_order": "none"}, "notes_on_the_results": {"notes": ["Charges from +1 to −1 were calculated, in a supercell of 48 atoms whose images lie 10.8 Å apart. There, at one mean-value k-point, away from Γ, VASP relaxed eleven defect structures with PBEsol, and then, with r²SCAN, the best at each charge that the defect held. A relaxation stops, often at its first step in the second functional, once it is predicted to gain under 4 meV more in the first or 8 meV in the second, and that gain is counted. One that runs out of steps may have up to 50 meV left. The size correction (after Kumagai and Oba) uses a static permittivity of 12.1 to 15.4 by axis, from our DFT code's perturbation theory with r²SCAN. That functional gives this crystal a direct gap of only 0.39 eV, so the permittivity is a rough one, from a coarse k-mesh that avoids the points of high symmetry.", "Aligned by the mean electrostatic potential, HSE06's valence-band top lies 0.51 eV below r²SCAN's, and its conduction-band bottom 0.12 eV above r²SCAN's, whose gap is 0.39 eV with the supercell's settings. These values leave out spin–orbit coupling, which narrows the ground state's gap by 0.04 eV. Unless it is said below, a deep level stays put while those edges move, so its depth changes by that edge's shift.", "The level (+1/0) is shallow: no deeper state of its electron was found by a search that began in PBEsol, and a hydrogen-like model with a calculated band mass of 0.14 free-electron masses binds it by under 0.01 eV. No negative state was found to be stable in the gap (though the crossing (+1/−1) lies only 0.32 eV inside the conduction band).", "At a charge of +1, it has 2 S at 2.44 Å and 2 Te at 2.73 to 2.75 Å, where Cu had 2 S at 2.30 Å and 2 Te at 2.60 Å.", "At a charge of −1 it or the atoms near it can rearrange, but the best such structure that was found misses being stable by 0.64 eV where it comes nearest: it has 2 S at 2.45 to 2.48 Å and 2 Te at 2.74 Å, where Cu had 2 S at 2.30 Å and 2 Te at 2.60 Å, and one S atom has moved 1.0 Å towards the defect's site.", "These energies put the crystal 76 meV per atom above its competing phases of other formulas, so it is taken as level with them, which narrows the chemical potentials' range or fixes them.", "At a charge of −1 the extra electrons spread widely from each of the search's usual starting structures that settled in PBEsol, whose conduction band lies too low. So four distorted starting structures were relaxed again at a k-point where that band lies 0.46 eV higher. The lowest structure that kept those electrons localised was relaxed in r²SCAN at the usual k-point, and kept them there too.", "No growth is in equilibrium with so unstable a crystal. Its own atoms' chemical potentials are on average 0.08 eV higher than those that are used, and one element's may be many times that, which would shift the formation energies, but not the levels."], "on_the_method": {"known_error": "Twenty donors' levels were 0.15 eV from measured ones on average, but the seven deeper than 0.1 eV were 0.4 off and the worst 1.4; formation energies were 0.5 eV off for Schottky and Frenkel pairs, nearly all in halides, and a like calculation of neutral oxygen vacancies was 0.8 eV off."}}, "run_times": {"this_property": ["Our DFT code, r²SCAN single point (8 atoms, 48 k-points): 9 s on 4 vCPUs (AMD EPYC).", "Our DFT code, HSE06 single point with band energies (8 atoms, 75 k-points, bands at 2 k-points): 3.2 min on 16 vCPUs (Intel Xeon).", "Our DFT code, r²SCAN single point with band energies (8 atoms, 5×5×5 k-mesh, bands at 4 k-points): 17 s on 4 vCPUs (AMD EPYC).", "Our DFT code, r²SCAN DFPT permittivity and Born charges with their ground state (8 atoms, 50 k-points): 2.5 min on 16 vCPUs (AMD EPYC).", "Our DFT code, r²SCAN DFPT Γ-point phonons with their ground state (8 atoms, 50 k-points): 13 min on 16 vCPUs (Intel Xeon).", "pydefect, finite-size charge corrections, 11 runs: 2 to 3 s each on 4 vCPUs (AMD EPYC), summing to 27 s.", "Its runs, timed or not, include those on the perfect crystal, and any on an element, but not those behind its hull of competing phases."]}}